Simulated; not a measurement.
{"formula": "Ta3NbGa2B2", "space_group": "P3m1", "property": "relaxed structure and formation energy", "method": {"name": "r²SCAN", "program": "dft", "known_error": "On alloys and other crystals with few anions or none in our tests, it missed measured formation enthalpies by 0.05 eV per atom and volumes by 1.5% on average. Its competing phases and elements may have used any of our builds. Put on one zero, their energies agreed within 0.13 meV per atom in nine of ten, but about one magnetic run in fifty ended in another state."}, "notes": ["A learned potential took the relaxation's first steps, and DFT finished it. No distortion of lower symmetry was looked for, except any that an order of spins or orbitals brings, so the crystal may be unstable against one.", "The values with spin–orbit coupling rest on a further run, with no atom moved. All the others leave it out.", "The hull is built from a list of measured and predicted phases of these elements, in the same method. Most of those were relaxed by a learned potential and then loosely by DFT, which in a few left the potential's cell as it was.", "In our tests the cohesive energies of 22 transition metals missed by 0.4 eV per atom on average, and a compound carries its elements' errors in proportion.", "The states at the Fermi level are averaged over about 0.1 eV.", "A label such as Ta1 counts that element's sites, in the structure's order.", "Our list of phases has no other structure of this formula, so none was compared."], "values": {"formation_energy_eV_per_atom": -0.543, "energy_above_hull_meV_per_atom": 102, "cohesive_energy_eV_per_atom": 6.59, "band_gap_eV": 0.0, "states_at_fermi_level_per_eV_per_atom": 0.22, "unenhanced_sommerfeld_coefficient_mJ_per_K2_per_mol_of_atoms": 0.51, "density_g_per_cm3": 11.09, "volume_Å3_per_atom": 14.91, "magnetic_order": "none", "formation_energy_with_spin_orbit_eV_per_atom": -0.546, "band_gap_with_spin_orbit_eV": 0.0, "states_at_fermi_level_with_spin_orbit_per_eV_per_atom": 0.23, "dimensions_of_bonding": 3, "is_polar": true, "nearest_neighbours_Å": {"Ta–B": 2.22, "Nb–B": 2.23, "Ta–Ga": 2.81, "Nb–Ga": 2.82}, "neighbours": {"Ta1": "3 B at 2.23 Å, 3 Ga at 2.82 Å, 3 Nb at 3.12 Å and 6 Ta at 3.19 Å", "Ta2 and Ta3": "3 B at 2.22 Å, 3 Ga at 2.81 to 2.82 Å and 9 Ta at 3.10 to 3.19 Å", "Nb": "3 B at 2.23 Å, 3 Ga at 2.82 Å, 3 Ta at 3.12 Å and 6 Nb at 3.19 Å", "Ga1": "3 Nb at 2.82 Å, 3 Ta at 2.82 Å and 6 Ga at 3.19 Å [anticuboctahedron]", "Ga2": "6 Ta (3 at 2.81 and 3 at 2.82 Å) and 6 Ga at 3.19 Å [anticuboctahedron]", "B1": "6 Ta at 2.22 Å [BTa₆ octahedron]", "B2": "3 Ta at 2.23 Å and 3 Nb at 2.23 Å [BTa₃Nb₃ octahedron]"}, "lowest_mixture_of_other_formulas": [{"formula": "TaB", "space_group": "Cmcm", "share_of_atoms": 0.459, "formation_energy_eV_per_atom": -0.884, "structure_is_from": "the Materials Project"}, {"formula": "TaNb2Ga2", "space_group": "P4/mbm", "share_of_atoms": 0.214, "formation_energy_eV_per_atom": -0.445, "structure_is_from": "OQMD"}, {"formula": "Ta5Ga3B", "space_group": "P6_3/mcm", "share_of_atoms": 0.185, "formation_energy_eV_per_atom": -0.499, "structure_is_from": "the Materials Project"}, {"formula": "Nb5Ga13", "space_group": "Cmmm", "share_of_atoms": 0.142, "formation_energy_eV_per_atom": -0.363, "structure_is_from": "the Materials Project"}], "energy_above_that_mixture_meV_per_atom": 102}, "structure": {"cell": {"a": 3.189, "c": 13.546}, "sites": [["Ta", "1a", 0, 0, 0], ["Ta", "1a", 0, 0, 0.3144], ["Ta", "1b", "1/3", "2/3", 0.4985], ["Nb", "1b", "1/3", "2/3", 0.8145], ["Ga", "1a", 0, 0, 0.6565], ["Ga", "1b", "1/3", "2/3", 0.1572], ["B", "1c", "2/3", "1/3", 0.4065], ["B", "1c", "2/3", "1/3", 0.9075]], "relaxed_in": "r²SCAN", "before_relaxation": {"source": "a calculated one from the Open Quantum Materials Database", "space_group": "P3m1", "cell": {"a": 3.198, "c": 13.671}, "sites": [["Ta", "1a", 0, 0, 0], ["Ta", "1a", 0, 0, 0.3156], ["Ta", "1b", "1/3", "2/3", 0.4991], ["Nb", "1b", "1/3", "2/3", 0.8153], ["Ga", "1a", 0, 0, 0.6575], ["Ga", "1b", "1/3", "2/3", 0.1577], ["B", "1c", "2/3", "1/3", 0.4074], ["B", "1c", "2/3", "1/3", 0.9079]]}}, "notes_on_the_results": {"notes": ["The formation energy is relative to bcc Ta, bcc Nb, α-Ga and α-rhombohedral B.", "No lower state came from starting with parallel spins.", "Its electrons could fill whole bands, but these overlap the next by at least 1.44 eV."]}, "run_times": {"relaxation_and_ground_state": ["The learned potential PET-MAD, first guess at the structure, which DFT may not use (8 atoms): 17 s on 4 vCPUs (AMD EPYC).", "r²SCAN single point, 5 runs (8 atoms): from 9 s (288 k-points, light settings) to 19 s (972 k-points) on 4 vCPUs (AMD EPYC), summing to 66 s.", "r²SCAN relaxation, 2 runs (8 atoms): 9 s (432 k-points, 6 steps) and 13 s (972 k-points, 4 steps) on 16 vCPUs (AMD EPYC).", "r²SCAN single point with band energies (8 atoms, 432 k-points, bands at 192 k-points): 9 s on 16 vCPUs (AMD EPYC).", "r²SCAN single point with density of states (8 atoms, 225 k-points, 1,800-point k-mesh for the density of states): 18 s on 4 vCPUs (AMD EPYC).", "r²SCAN+SOC single point with density of states (8 atoms, 225 k-points, 1,800-point k-mesh for the density of states): 21 s on 16 vCPUs (AMD EPYC).", "Together these used 21 vCPU-minutes."]}}